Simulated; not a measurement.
{"formula": "HfTa2B4", "space_group": "Immm", "property": "electric field gradients and quadrupole couplings", "method": {"name": "r²SCAN", "program": "dft", "known_error": "In our tests on 74 crystals, 83 quadrupole couplings of various elements lay typically 10% from the measured ones, and within 25% four times in five, though small ones can be far off."}, "notes": ["The gradients are for atoms at rest. Vzz is the tensor's principal value of largest size. A coupling is the size of eQVzz/h, for the isotope's tabulated quadrupole moment Q (Stone, IAEA, INDC(NDS)-0833, 2021). A site's number counts its element's sites in the structure's order.", "Spin–orbit coupling is left out, which can move the gradients at and beside Hf and Ta. In our tests it moved some heavy elements' by next to nothing, and Bi's in Bi₂Se₃ by over half."], "caution": "Some of these results are doubtful; see the notes after them.", "values": {"sites": {"Hf": {"Vzz_1e21_V_per_m2": 7.24, "asymmetry": 0.0, "isotope": "177Hf", "quadrupole_coupling_size_MHz": 590, "highest_NQR_line_MHz": 126}, "Ta": {"Vzz_1e21_V_per_m2": 9.64, "asymmetry": 0.09, "isotope": "181Ta", "quadrupole_coupling_size_MHz": 739, "highest_NQR_line_MHz": 158}, "B1": {"Vzz_1e21_V_per_m2": -0.31, "asymmetry": 0.49, "Vzz_axis": "along b", "isotope": "11B", "quadrupole_coupling_size_MHz": 0.309, "highest_NQR_line_MHz": 0.16}, "B2": {"Vzz_1e21_V_per_m2": -0.25, "asymmetry": 0.66, "Vzz_axis": "along b", "isotope": "11B", "quadrupole_coupling_size_MHz": 0.247, "highest_NQR_line_MHz": 0.132}}}, "structure": {"cell": {"a": 3.151, "b": 3.346, "c": 14.114}, "sites": [["Hf", "2a", 0, 0, 0], ["Ta", "4j", 0.5, 0, 0.1862], ["B", "4i", 0, 0, 0.4351], ["B", "4j", 0.5, 0, 0.3657]], "relaxed_in": "r²SCAN", "starting_structure": "a calculated one, made by putting other elements into a structure from the Materials Project or the Crystallography Open Database and relaxing it with the learned potential PET-OMat"}, "ground_state": {"method": "r²SCAN", "program": "dft", "energy_above_hull_meV_per_atom": 17, "magnetic_order": "none"}, "notes_on_the_results": {"notes": ["By Löwdin's projections, B1's p orbital along the axis of Vzz holds 0.94 electrons, and the two across it 0.84 each on average; B2's p orbital along the axis of Vzz holds 0.94 electrons, and the two across it 0.87 each on average. These counts move charge from anions to cations, so they compare only between sites with like neighbours, and to about 0.03 electron. In our tests an imbalance of under 0.2 electron followed the gradient poorly.", "At Hf and Ta, a coarser mesh of k-points may change the gradient by up to a quarter, or by 0.04 × 10²¹ V/m² where it is small."]}, "run_times": {"this_property": ["r²SCAN single point with electric field gradients, 2 runs (7 atoms): 7 s (5,400 k-points) and 8 s (2,560 k-points) on 16 vCPUs (AMD EPYC).", "r²SCAN single point (7 atoms, 1,296 k-points): 19 s on 4 vCPUs (AMD EPYC).", "Together these used 5.3 vCPU-minutes."]}}